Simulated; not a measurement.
{"formula": "Sc3Fe2Sn4", "space_group": "C2/m", "property": "relaxed structure and formation energy", "method": {"name": "r²SCAN", "program": "dft", "known_error": "On magnetic metals in our tests, it missed measured formation enthalpies by 0.08 eV per atom and volumes by 2% on average. Its competing phases and elements may have used any of our builds. Put on one zero, their energies agreed within 0.13 meV per atom in nine of ten, but about one magnetic run in fifty ended in another state."}, "notes": ["The values with spin–orbit coupling rest on a further run, with no atom moved and the spins started along c. All the others leave it out.", "The hull is built from a list of measured and predicted phases of these elements, in the same method. Most of those were relaxed by a learned potential and then loosely by DFT, which in a few left the potential's cell as it was.", "In our tests the cohesive energies of 22 transition metals missed by 0.4 eV per atom on average, and a compound carries its elements' errors in proportion.", "The states at the Fermi level are averaged over about 0.1 eV.", "A label such as Sc1 counts that element's sites, in the structure's order.", "The formation energy is relative to hcp Sc (ferromagnetic in r²SCAN, unlike the real metal; the moments lower that metal by about 40 meV per Sc atom), ferromagnetic bcc Fe and grey Sn.", "Our list of phases has no other structure of this formula, so none was compared.", "r²SCAN puts the magnetic metals Cr, Fe and Co too low in energy beside many of their compounds, so one that has been made can seem unstable, most of all where that element is among its competing phases. In our tests, the formation energies of CoSb, Co₂P, Zr₂Co, HfCo₂, FeGe, FeSi and Cr₃Si lay about 0.1 to 0.2 eV per atom above measured ones, but those of Pt's alloys with Cr or Fe (CrPt₃, FePt, FePt₃ and Fe₃Pt) lay about as far below. r²SCAN puts grey tin, the reference for Sn, about 0.1 eV per atom too far below white tin, the metal (against the real difference in Mehl et al., arXiv:2010.07168). So a metal's formation energy can be about 0.1 eV too high for each Sn atom, as our fit to measured intermetallics also finds, with a wide scatter. That changes its energy above the hull only where elemental Sn is a competing phase.", "r²SCAN can give a metal moments that are too large, or that the real one lacks, and can choose the wrong order."], "caution": "Some of these results are doubtful; see the notes after them.", "structure": {"cell": {"a": 11.69, "b": 4.138, "c": 8.246, "beta": 106.64}, "sites": [["Sc", "2a", 0, 0, 0], ["Sc", "4i", 0.3714, 0, 0.3134], ["Fe", "4i", 0.2872, 0, 0.5869], ["Sn", "4i", 0.069, 0, 0.3745], ["Sn", "4i", 0.3033, 0, 0.9164]], "relaxed_in": "r²SCAN", "before_relaxation": {"source": "a guess, made by putting other elements into a structure that a learned potential had relaxed, and scaling its cell", "space_group": "C2/m", "cell": {"a": 11.135, "b": 4.189, "c": 8.12, "beta": 107.63}, "sites": [["Sc", "2a", 0, 0, 0], ["Sc", "4i", 0.386, 0, 0.3107], ["Fe", "4i", 0.3043, 0, 0.6359], ["Sn", "4i", 0.1162, 0, 0.3986], ["Sn", "4i", 0.2862, 0, 0.9168]]}}, "values": {"formation_energy_eV_per_atom": -0.365, "energy_above_hull_meV_per_atom": 102, "cohesive_energy_eV_per_atom": 4.19, "band_gap_eV": 0.0, "states_at_fermi_level_per_eV_per_atom": 0.45, "unenhanced_sommerfeld_coefficient_mJ_per_K2_per_mol_of_atoms": 1.05, "density_g_per_cm3": 6.27, "volume_Å3_per_atom": 21.23, "magnetic_order": "antiferromagnetic", "kind_of_order_is_decided_in_this_method": true, "net_moment_μB_per_formula_unit": 0.0, "formation_energy_with_spin_orbit_eV_per_atom": -0.366, "band_gap_with_spin_orbit_eV": 0.0, "states_at_fermi_level_with_spin_orbit_per_eV_per_atom": 0.45, "dimensions_of_bonding": 3, "is_polar": false, "nearest_neighbours_Å": {"Fe–Fe": 2.52, "Fe–Sn": 2.63, "Sc–Fe": 2.71, "Sc–Sn": 2.96}, "neighbours": {"Sc1": "6 Sn (2 at 2.96 and 4 at 3.02 Å) [octahedron, angles 78 to 102°]", "Sc2": "3 Fe (1 at 2.71 and 2 at 3.04 Å), 7 Sn at 3.03 to 3.22 Å and 1 Sc at 3.63 Å", "Fe": "2 Fe at 2.52 Å, 4 Sn (2 at 2.63, 1 at 2.65 and 1 at 2.67 Å) and 3 Sc (1 at 2.71 and 2 at 3.04 Å)", "Sn1": "3 Fe (2 at 2.63 and 1 at 2.65 Å), 5 Sc (1 at 2.96, 2 at 3.03 and 2 at 3.22 Å) and 1 Sn at 2.97 Å", "Sn2": "1 Fe at 2.67 Å, 2 Sn at 2.95 Å and 5 Sc (2 at 3.02, 2 at 3.13 and 1 at 3.14 Å)"}, "lowest_mixture_of_other_formulas": [{"formula": "ScSn", "space_group": "I4_1/amd", "share_of_atoms": 0.444, "formation_energy_eV_per_atom": -0.695, "structure_is_by_analogy": true}, {"formula": "ScSn2", "space_group": "I4_1/amd", "share_of_atoms": 0.333, "formation_energy_eV_per_atom": -0.473, "structure_is_from": "the Materials Project"}, {"formula": "Fe", "share_of_atoms": 0.222}], "energy_above_that_mixture_meV_per_atom": 102}, "notes_on_the_results": {"notes": ["DFT reaches this structure both by itself and after a learned potential has taken the relaxation's first steps. No distortion of lower symmetry was looked for, except any that an order of spins or orbitals brings, so the crystal may be unstable against one.", "The crystal's relaxation moved far from the starting structure."]}, "run_times": {"relaxation_and_ground_state": ["The learned potential PET-OMat, first guess at the structure, which DFT may not use (9 atoms): 8 s on 4 vCPUs (AMD EPYC).", "r²SCAN single point, 3 runs (9 atoms): from 15 s to 18 s (both of those: 60 k-points, spin-polarised) on 4 vCPUs (AMD EPYC), summing to 49 s.", "r²SCAN single point, 17 runs (spin-polarised): from 9 s (9 atoms, 240 k-points, light settings) to 61 s (18 atoms, 240 k-points) on 16 vCPUs (AMD EPYC), summing to 7.6 min.", "r²SCAN relaxation, 5 runs (spin-polarised): from 17 s (9 atoms, 225 k-points, 6 steps) to 1.8 min (18 atoms, 120 k-points, 7 steps) on 16 vCPUs (AMD EPYC), summing to 4.6 min.", "r²SCAN single point with band energies (18 atoms, 240 k-points, bands at 180 k-points, spin-polarised): 1.7 min on 16 vCPUs (AMD EPYC).", "r²SCAN single point with density of states (18 atoms, 48 k-points, 384-point k-mesh for the density of states, spin-polarised): 41 s on 16 vCPUs (AMD EPYC).", "r²SCAN+SOC single point with density of states (18 atoms, 48 k-points, 384-point k-mesh for the density of states): 2.4 min on 16 vCPUs (AMD EPYC).", "Together these used 4.6 vCPU-hours."]}}